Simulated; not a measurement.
{"material": "Pd(111) on PbO(001) (litharge structure)", "family": "metal films on oxides and halides", "design": {"metal": "Pd(111)", "substrate": "PbO(001)"}, "interface": "Pd(111) on PbO(001) (litharge structure)", "metal_structure": "fcc", "model": "A clean film on a clean face, at 0 K. It is strained to a common cell with at least six of its atoms to a layer, and never to a smaller one or a multiple of that, even where the two lattices match, so it usually meets the face at many different sites. The work of adhesion is the work to part them, or twice the metal's surface energy if that is less. The contact angle follows from it by the Young–Dupré equation.", "method": "r²SCAN+rVV10 with PAW at 450 eV, in the DFT code. The learned potential PET-MAD searched for the face's reconstruction and the film's placing, and DFT relaxed the lowest that it found, with the ceramic's lower half held and the film's outer layers rigid. There is no dipole correction. Each material's crystal and surface energy, and an insulator's band edges, were calculated once beforehand, and aren't among this design's timed runs.", "check_against_measurements": {"summary": "The work of adhesion was compared with published wetting, mostly read at second hand (Harding 1970, Ogino 1973, Li 1992, Gladkikh 2015, and others). Nearly all is of liquid drops, whose works were divided by 0.78, the median ratio of the liquids' measured tensions to the calculated surface energies. On 46 pairs, changes were 0.73 J/m² off, against 0.84 for predicting none, but changes of substrate alone were no better than predicting none, and Fe, Co and Ni on silica came out about 1 J/m² too low. So the least change is supported only for a change of metal. A single contact angle, fitted to all pairs, does better, at 0.60. Pairs that reacted in the laboratory were left out, though some are allowed here, such as Ti on MgO. The angle was not scored, and the height and the barrier are unchecked. Three pairs that were found later, on Y₂O₃ and BaTiO₃, were missed by 0.4 to 0.6 J/m², and leave those figures nearly as they are. Only 16 of the listed crystals were compared, so the rest are unchecked, as are films of Sb, Bi and compounds.", "properties": {"work of adhesion": {"bar": "missed, with an error in a change of 0.73 J/m² where at most 0.45 was allowed, and 73% of signs right where 80% were needed", "least_change_taken_as_resolved": "0.8 J/m²"}}, "failed": {"a work of adhesion's change between two substrates": "an error in a change of 0.68 J/m², against a bar of 0.45 and 0.60 for predicting no change"}}, "warnings": ["A barrier below about 1 eV may be no barrier at all, since r²SCAN's Fermi level stops near its own conduction edge, which lies up to 0.8 eV below HSE06's.", "There is no spin–orbit coupling, which weakens the bonds of metallic bismuth, and lowers the conduction edge of a compound of lead or bismuth."], "work_of_adhesion_J_per_m2": 1.32, "work_to_part_J_per_m2": 1.32, "work_to_part_before_sides_relax_J_per_m2": 1.36, "work_to_part_by_PET_MAD_J_per_m2": 0.92, "given_back_as_sides_relax_J_per_m2": {"film": 0.01, "ceramic": 0.02}, "contact_angle_degrees": 107, "metal_surface_energy_J_per_m2": 1.89, "ceramic_surface_energy_mean_of_both_faces_J_per_m2": 0.19, "first_layer_above_highest_ceramic_atom_angstrom": 2.36, "first_layer_to_nearest_ceramic_atom": {"Pd–Pb": {"least_angstrom": 2.59, "mean_angstrom": 2.87, "film_atoms": 12, "film_atoms_near_the_least": 10, "near_means_within_angstrom": 0.35}, "Pd–O": {"least_angstrom": 3.6, "mean_angstrom": 3.82, "film_atoms": 12, "film_atoms_near_the_least": 8, "near_means_within_angstrom": 0.35}}, "in_the_top_angstrom_of_a_cell_of_the_bare_face": "1 Pb", "area_angstrom2": 79.2, "film_principal_strains": [0.0224, -0.0162], "angle_as_laid_between_film_shortest_in_plane_bond_and_face_shortest_repeat_degrees": 14.0, "k_mesh": [5, 2, 1], "electron_barrier_with_HSE06_edges_eV": 0.97, "ceramic_HSE06_gap_on_its_mesh_eV": 1.89, "barrier_range_over_the_middle_atoms_eV": 0.15, "barrier_definition": "The bulk's HSE06 conduction edge, lined up on the electrostatic potential at the slab's middle atoms, less the slab's r²SCAN+rVV10 Fermi level. The range is the span of those atoms' line-ups. That span is between single sites of a thin, relaxed slab, and isn't the mean's error. In 173 test designs the innermost atoms alone moved the mean by at most about 0.25 eV.", "bulk_HSE06_and_r2SCAN_edges_seconds_on_16_CPUs": 52, "crystals": ["PbO is indexed in P4/nmm, with a = 3.979 Å, c = 5.008 Å, as DFT relaxed it. It started from the Crystallography Open Database's entry 9012701, which PET-MAD relaxed first."], "structure_relaxed_by_PET_MAD": {"cell_angstrom": [[3.979, 3.979, 0.0], [-11.937, 7.958, 0.0], [0.0, 0.0, 27.957]], "elements": ["Pb", "Pb", "Pb", "Pb", "Pb", "O", "O", "O", "O", "O", "O", "O", "O", "O", "O", "Pb", "Pb", "Pb", "Pb", "Pb", "Pb", "Pb", "Pb", "Pb", "Pb", "O", "O", "O", "O", "O", "O", "O", "O", "O", "O", "Pb", "Pb", "Pb", "Pb", "Pb", "Pd", "Pd", "Pd", "Pd", "Pd", "Pd", "Pd", "Pd", "Pd", "Pd", "Pd", "Pd", "Pd", "Pd", "Pd", "Pd", "Pd", "Pd", "Pd", "Pd", "Pd", "Pd", "Pd", "Pd", "Pd", "Pd", "Pd", "Pd", "Pd", "Pd", "Pd", "Pd", "Pd", "Pd", "Pd", "Pd", "Pd", "Pd", "Pd", "Pd", "Pd", "Pd", "Pd", "Pd", "Pd", "Pd", "Pd", "Pd"], "positions_angstrom": [[-7.959, 9.948, 5.5], [-3.98, 5.969, 5.5], [-7.959, 5.969, 5.5], [-0.001, 1.99, 5.5], [-0.001, 5.969, 5.5], [-7.96, 7.96, 6.695], [-3.981, 3.981, 6.695], [-3.981, 7.96, 6.695], [-0.002, 0.002, 6.695], [-0.002, 3.981, 6.695], [-5.97, 9.948, 6.697], [-1.992, 5.97, 6.697], [-5.97, 5.97, 6.697], [1.987, 1.991, 6.697], [-1.992, 1.991, 6.697], [-5.968, 7.958, 7.889], [-1.99, 3.979, 7.889], [-5.968, 3.979, 7.889], [-9.947, 7.958, 7.889], [1.989, 3.979, 7.889], [-7.972, 9.964, 10.924], [-3.972, 5.963, 10.899], [-7.946, 5.956, 10.89], [0.032, 1.957, 10.924], [0.008, 5.96, 10.884], [-7.952, 7.952, 12.08], [-3.972, 3.965, 12.073], [-3.968, 7.956, 12.084], [3.986, 3.971, 12.14], [0.013, 3.969, 12.082], [-5.962, 9.943, 12.083], [-1.976, 5.962, 12.074], [-5.968, 5.957, 12.086], [1.997, 1.982, 12.138], [-1.982, 1.976, 12.084], [-5.981, 7.968, 13.234], [-1.967, 3.954, 13.226], [-1.978, 7.946, 13.269], [-9.923, 7.935, 13.311], [1.983, 3.983, 13.31], [-0.285, 6.271, 15.683], [-7.591, 15.554, 15.66], [-2.939, 6.935, 15.678], [1.69, 8.272, 15.774], [-9.57, 13.576, 15.659], [-6.244, 10.237, 15.652], [-1.596, 11.561, 15.767], [-0.95, 8.924, 15.676], [-8.891, 10.898, 15.688], [-4.251, 12.23, 15.65], [-3.599, 9.586, 15.684], [-6.922, 12.909, 15.707], [0.2, 7.766, 17.982], [-11.068, 13.075, 17.958], [-2.452, 8.438, 17.973], [-1.781, 5.784, 17.981], [-9.066, 15.052, 17.963], [-5.762, 11.747, 17.966], [-5.101, 9.106, 17.978], [-0.45, 10.414, 17.952], [-8.415, 12.412, 17.97], [-7.752, 9.759, 17.94], [-3.121, 11.086, 17.979], [-6.426, 14.401, 17.97], [0.688, 9.278, 20.21], [1.351, 6.625, 20.21], [-1.965, 9.941, 20.21], [-1.302, 7.288, 20.21], [-0.638, 4.636, 20.21], [-5.28, 13.257, 20.21], [-4.617, 10.604, 20.21], [-3.954, 7.951, 20.21], [-7.933, 13.92, 20.21], [-7.27, 11.267, 20.21], [-6.607, 8.615, 20.21], [-9.922, 11.93, 20.21], [-0.196, 6.183, 22.457], [-7.491, 15.467, 22.457], [-2.849, 6.846, 22.457], [1.793, 8.172, 22.457], [-9.48, 13.478, 22.457], [-6.165, 10.162, 22.457], [-1.523, 11.488, 22.457], [-0.859, 8.836, 22.457], [-8.817, 10.825, 22.457], [-4.175, 12.151, 22.457], [-3.512, 9.499, 22.457], [-6.828, 12.814, 22.457]]}, "structure_relaxed_by_DFT": {"cell_angstrom": [[3.979, 3.979, 0.0], [-11.937, 7.958, 0.0], [0.0, 0.0, 27.957]], "elements": ["Pb", "Pb", "Pb", "Pb", "Pb", "O", "O", "O", "O", "O", "O", "O", "O", "O", "O", "Pb", "Pb", "Pb", "Pb", "Pb", "Pb", "Pb", "Pb", "Pb", "Pb", "O", "O", "O", "O", "O", "O", "O", "O", "O", "O", "Pb", "Pb", "Pb", "Pb", "Pb", "Pd", "Pd", "Pd", "Pd", "Pd", "Pd", "Pd", "Pd", "Pd", "Pd", "Pd", "Pd", "Pd", "Pd", "Pd", "Pd", "Pd", "Pd", "Pd", "Pd", "Pd", "Pd", "Pd", "Pd", "Pd", "Pd", "Pd", "Pd", "Pd", "Pd", "Pd", "Pd", "Pd", "Pd", "Pd", "Pd", "Pd", "Pd", "Pd", "Pd", "Pd", "Pd", "Pd", "Pd", "Pd", "Pd", "Pd", "Pd"], "positions_angstrom": [[-7.959, 9.948, 5.5], [-3.98, 5.969, 5.5], [-7.959, 5.969, 5.5], [-0.001, 1.99, 5.5], [-0.001, 5.969, 5.5], [-7.96, 7.96, 6.695], [-3.981, 3.981, 6.695], [-3.981, 7.96, 6.695], [-0.002, 0.002, 6.695], [-0.002, 3.981, 6.695], [-5.97, 9.948, 6.697], [-1.992, 5.97, 6.697], [-5.97, 5.97, 6.697], [1.987, 1.991, 6.697], [-1.992, 1.991, 6.697], [-5.968, 7.958, 7.889], [-1.99, 3.979, 7.889], [-5.968, 3.979, 7.889], [-9.947, 7.958, 7.889], [1.989, 3.979, 7.889], [-7.978, 9.975, 10.89], [-3.971, 5.969, 10.872], [-7.942, 5.958, 10.854], [0.039, 1.958, 10.895], [0.005, 5.968, 10.854], [-7.956, 7.957, 12.04], [-3.972, 3.97, 12.05], [-3.968, 7.962, 12.061], [3.988, 3.976, 12.124], [0.02, 3.972, 12.049], [-5.962, 9.952, 12.041], [-1.974, 5.968, 12.052], [-5.965, 5.964, 12.059], [2.0, 1.988, 12.124], [-1.978, 1.975, 12.047], [-5.988, 7.982, 13.208], [-1.96, 3.953, 13.2], [-1.98, 7.956, 13.269], [-9.917, 7.935, 13.299], [1.987, 3.988, 13.303], [-0.29, 6.277, 15.669], [-7.59, 15.554, 15.625], [-2.94, 6.928, 15.656], [1.702, 8.266, 15.752], [-9.568, 13.577, 15.622], [-6.244, 10.242, 15.614], [-1.601, 11.567, 15.747], [-0.942, 8.927, 15.652], [-8.899, 10.906, 15.662], [-4.255, 12.231, 15.614], [-3.593, 9.581, 15.664], [-6.917, 12.906, 15.673], [0.201, 7.768, 17.949], [-11.066, 13.073, 17.925], [-2.452, 8.437, 17.943], [-1.784, 5.784, 17.95], [-9.066, 15.05, 17.927], [-5.762, 11.747, 17.927], [-5.106, 9.111, 17.942], [-0.456, 10.419, 17.924], [-8.416, 12.415, 17.931], [-7.758, 9.764, 17.902], [-3.126, 11.091, 17.943], [-6.429, 14.401, 17.932], [0.687, 9.276, 20.171], [1.35, 6.623, 20.171], [-1.965, 9.939, 20.171], [-1.302, 7.286, 20.171], [-0.639, 4.634, 20.171], [-5.281, 13.254, 20.171], [-4.618, 10.602, 20.171], [-3.955, 7.949, 20.171], [-7.934, 13.918, 20.171], [-7.271, 11.265, 20.171], [-6.607, 8.612, 20.171], [-9.923, 11.928, 20.171], [-0.197, 6.181, 22.418], [-7.492, 15.465, 22.418], [-2.85, 6.844, 22.418], [1.792, 8.17, 22.418], [-9.481, 13.476, 22.418], [-6.165, 10.16, 22.418], [-1.523, 11.486, 22.418], [-0.86, 8.834, 22.418], [-8.818, 10.823, 22.418], [-4.176, 12.149, 22.418], [-3.513, 9.497, 22.418], [-6.828, 12.812, 22.418]]}, "notes_on_the_results": {"warnings": ["The ceramic's top, from which the height is taken, is at its highest Pb, and 0.38 Å above the bare face's. Of the atoms in its outer 1 Å, 5 of 5 Pb have risen by 0.27 to 0.38 Å and 10 of 10 O have risen by 0.30 to 0.39 Å.", "The ceramic itself would cleave for less than the work of adhesion, at 0.38 J/m²."]}, "run_times": ["search of a film's placings with PET-MAD (88 atoms): 45 s on 16 vCPUs (AMD EPYC).", "r²SCAN+rVV10 relaxation of a slab, 5 runs (40 to 88 atoms): 51 to 146 s each on 16 vCPUs (AMD EPYC).", "r²SCAN+rVV10 levels of a slab (88 atoms): 80 s on 16 vCPUs (AMD EPYC)."]}